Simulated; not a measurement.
{"formula": "Hf3Mn2Co7", "space_group": "R-3m", "property": "magnetic ground state among collinear orders", "method": {"name": "r²SCAN", "program": "dft", "known_error": "On metals of V to Ni other than oxides and halides in our tests, it told rightly whether a magnet has a net moment or is an antiferromagnet in 82 of 96, made strong magnets' net moments 14% too large on average, and gave moments to 13 of 22 that have no magnetic order. Its competing phases and elements may have used any of our builds. Put on one zero, their energies agreed within 0.13 meV per atom in nine of ten, but about one magnetic run in fifty ended in another state."}, "notes": ["The moments are spins alone, and a site's is that within a sphere whose radius is about 0.4 of its atom's shortest bond.", "A label such as Hf1 counts that element's sites, in the structure's order.", "The values with spin–orbit coupling rest on a further run, with no atom moved and the spins started along c. All the others leave it out.", "Moments that are too large can reverse the polarisation's sign, as they do in iron.", "r²SCAN puts the magnetic metals Cr, Fe and Co too low in energy beside many of their compounds, so one that has been made can seem unstable, most of all where that element is among its competing phases.", "In our tests r²SCAN made most magnetic metals' net moments too large, a few by over half. A weak moment can be several times too large, and even a large one may not be real."], "caution": "Some of these results are doubtful; see the notes after them.", "values": {"magnetic_order": "ferromagnetic", "kind_of_order_is_decided_in_this_method": true, "net_moment_μB_per_formula_unit": 14.4, "magnetisation_T": 1.03, "site_moments_μB": {"Hf1": -0.29, "Hf2": -0.32, "Mn": 3.1, "Co1": 1.74, "Co2": 1.49}, "spin_polarisation_at_fermi_level_percent": -48, "with_spin_orbit": {"sizes_of_spin_moments_μB": {"Hf": 0.31, "Mn": 3.1, "Co": {"from": 1.47, "to": 1.73}}, "net_spin_moment_μB_per_formula_unit": 14.27}, "without_it_on_the_same_k_points": {"sizes_of_spin_moments_μB": {"Hf": 0.32, "Mn": 3.1, "Co": {"from": 1.47, "to": 1.73}}, "net_spin_moment_μB_per_formula_unit": 14.25}, "list_of_orders": [{"order": "parallel spins", "energy_meV_per_magnetic_atom": 0}, {"order": "spins opposed in none of the Co1–Co2 pairs at 2.37 Å, none of the Co2–Co2 pairs at 2.43 Å, half of the Co2–Mn pairs at 2.45 Å and all of the Co1–Mn pairs at 3.87 Å", "energy_meV_per_magnetic_atom": 58}, {"order": "spins opposed in 1/3 of the Co1–Co2 pairs at 2.37 Å, none of the Co2–Co2 pairs at 2.43 Å, 1/6 of the Co2–Mn pairs at 2.45 Å and none of the Co1–Mn pairs at 3.87 Å", "energy_meV_per_magnetic_atom": 59}, {"order": "spins opposed in all of the Co1–Co2 pairs at 2.37 Å, none of the Co2–Co2 pairs at 2.43 Å, half of the Co2–Mn pairs at 2.45 Å and all of the Co1–Mn pairs at 3.87 Å (1.1 μB on Co)", "energy_meV_per_magnetic_atom": 147}]}, "structure": {"cell": {"a": 4.915, "c": 23.311}, "sites": [["Hf", "3a", 0, 0, 0], ["Hf", "6c", 0, 0, 0.1414], ["Mn", "6c", 0, 0, 0.3339], ["Co", "3b", 0, 0, 0.5], ["Co", "18h", 0.1647, 0.8353, 0.2475]], "relaxed_in": "r²SCAN", "starting_structure": "a calculated one from the Alexandria database"}, "ground_state": {"method": "r²SCAN", "program": "dft", "energy_above_hull_meV_per_atom": 100}, "notes_on_the_results": {"notes": ["By their coarse meshes of k-points, the list's energies can be several meV off.", "The polarisation is averaged over about 0.1 eV, and is negative since it favours the minority spin.", "The opposed moments on Hf are too small to count in the order's name, and over 0.5 μB they would make it ferrimagnetic.", "This is the lowest state found from 13 collinear starts. The list's distances and energies, per Mn or Co atom, are from rougher runs with fewer k-points, on the structure relaxed from parallel spins. With the two compared states relaxed and with the full k-points, the best other state lies 48 meV per Mn or Co atom higher. The list leaves out further states, from +88 up."]}}